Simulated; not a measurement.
{"formula": "MgZnSe2", "space_group": "P-4m2", "property": "point defect", "of": {"defect": "Er on Zn's site"}, "method": {"name": "HSE06 supercell at one k-point, with the atoms relaxed from where r²SCAN+rVV10 left them after a search in PBEsol, and corrected for its size, with r²SCAN+rVV10's changes of energy in a larger supercell of 96 atoms, with the 4f electrons of Er held in the core, as many as Er³⁺ has", "program": "VASP 6.6.1, with our DFT code for the band gap and the permittivities, and pydefect 0.10.1 for the correction", "known_error": "This sort of defect wasn't checked systematically, but donors' levels deeper than 0.1 eV were 0.3 eV from measured ones on average, and anion vacancies' 0.5 eV; any level at which the 4f shell of Er gains or loses an electron is missing, and so is any charge that needs one; those tests had no larger supercell and no relaxation in the hybrid."}, "notes": ["Charges from +1 to −1 were calculated, in a supercell of 48 atoms whose images lie 10.8 Å apart. There, at one mean-value k-point, away from Γ, VASP relaxed ten defect structures with PBEsol, and then, with r²SCAN+rVV10, the best at each charge that the defect held. A relaxation stops, often at its first step in the second functional, once it is predicted to gain under 4 meV more in the first or 8 meV in the second, and that gain is counted. One that runs out of steps may have up to 50 meV left. The size correction (after Kumagai and Oba) uses a static permittivity of 7.8 to 8.1 by axis.", "The remaining notes are on the crystal's structure and ground state.", "The gap in r²SCAN+rVV10 is typically 20 to 30% too narrow, by our tests."], "caution": "Some of these results are doubtful; see the notes after them.", "structure": {"cell": {"a": 4.08, "c": 5.817}, "sites": [["Mg", "1a", 0, 0, 0], ["Zn", "1c", 0.5, 0.5, 0.5], ["Se", "2g", 0, 0.5, 0.2629]], "relaxed_in": "r²SCAN+rVV10", "starting_structure": "an ordered model of a disordered alloy, made by putting other elements into a structure from the Materials Project or the Crystallography Open Database and relaxing it with the learned potential PET-OMat"}, "values": {"stable_charges": null, "transition_levels": null}, "ground_state": {"method": "r²SCAN+rVV10", "program": "our DFT code", "energy_above_hull_meV_per_atom": 30, "magnetic_order": "none"}, "notes_on_the_results": {"notes": ["VASP then relaxed the perfect cell and four of the defect's structures in HSE06, on the same lattice but without dispersion forces. The perfect cell's atoms moved by up to 0.01 Å, which gained 0.00 eV, and the defect's structures were given the same moves beforehand. The valence-band top is the perfect cell's highest level, moved by r²SCAN's step from its k-point to the true top, and the gap of 2.9 eV is HSE06's by our DFT code.", "With r²SCAN+rVV10, VASP also relaxed the states that are stable or nearly so in a larger supercell, of 96 atoms whose images lie 14.2 Å apart, and corrected them likewise. That changed their energies by +0.02 eV at +1, −0.01 eV at 0 and +0.04 eV at −1. HSE06 wasn't run in that cell, and its energies at those charges are given the same changes.", "Its levels in HSE06 aren't settled, since not every run finished soundly.", "Counting from the valence-band top, the study from r²SCAN+rVV10's energies, in the same gap, has (+1/0) shallow, about 0.038 eV from the conduction-band bottom by a hydrogen-like model.", "These further numbers aren't settled. By HSE06's own states, at +1, 0 and −1, the charge is +1 throughout the gap.", "The remaining notes are on the crystal's structure and ground state.", "Another structure of this formula, one from Alexandria in space group Pna2_1, lies 6 meV per atom below the crystal."]}, "run_times": {"this_property": ["Our DFT code, r²SCAN single point, 2 runs (4 atoms): 5 s (96 k-points) and 6 s (392 k-points) on 4 vCPUs (AMD EPYC).", "Our DFT code, r²SCAN single point with band energies, 3 runs (4 atoms): from 4 s (96 k-points, bands at 3 k-points) to 8 s (96 k-points, bands at 78 k-points) on 4 vCPUs (AMD EPYC), summing to 17 s.", "Our DFT code, HSE06 single point with band energies (4 atoms, 108 k-points, bands at 1 k-point): 15 s on 16 vCPUs (AMD EPYC).", "Our DFT code, r²SCAN DFPT Γ-point phonons, permittivity and Born charges with their ground state (4 atoms, 150 k-points, further k-points of its own for the field's response): 31 s on 4 vCPUs (AMD EPYC).", "pydefect, finite-size charge corrections, 15 runs: 2 to 3 s each on 4 vCPUs, summing to 31 s.", "Its runs, timed or not, include those on the perfect crystal, and the semilocal search for the defect's structures."]}}